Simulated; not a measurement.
{"title": "H₂S(g) → SH* + H*, at two bonded surface atoms (bare Ga and bare P) on GaP(110)", "sort": "dissociative adsorption", "process": "epitaxy on GaP from the vapour, or its doping, pretreatment or contamination", "equation": "H₂S(g) → SH* + H*", "surface": "GaP(110): unreconstructed, and the face of cleavage rather than the usual one of growth. It is clean. The site is two bonded surface atoms (Ga and P), which are bare. In the equation, * marks a group on the surface.", "molecules": ["hydrogen sulfide"], "series": [{"series": "dissociative adsorption, as the reaction changes (crystal: GaP; face: (110); cover of the other sites: none; at two bonded surface atoms (bare Ga and bare P))", "what_changes": "the reaction", "here": "H₂S(g) → SH* + H*"}, {"series": "dissociative adsorption, as the crystal changes (reaction: H₂S(g) → SH* + H*; face: (110); cover of the other sites: none; site: two bonded surface atoms)", "what_changes": "the crystal", "here": "GaP, at two bonded surface atoms (bare Ga and bare P)"}, {"series": "dissociative adsorption, as the face changes (reaction: H₂S(g) → SH* + H*; crystal: GaP; cover of the other sites: none)", "what_changes": "the face", "here": "(110), at two bonded surface atoms (bare Ga and bare P)"}], "method": {"slab": "The slab has 5 atomic layers, and was built at the bulk's r²SCAN+rVV10 lattice constants. Its lowest layer is held, as is the underside's ending of H. The top's reconstruction and cover were chosen, and weren't tested against others. For this record DFT relaxed all but the 24 held atoms of the slab's 72 (Ga₃₀P₃₀H₁₂), in a periodic cell of 11.53 by 10.87 Å at 90° (1.25 nm²) that is 25 Å high. Any DFT that went into making the slab beforehand, as for its lattice constants, was done in our DFT code, another plane-wave PAW code.", "dft": "Plane-wave PAW DFT in VASP 6.6.1, with a cutoff of 500 eV, a 2×2 mesh of k-points shifted from Γ by 0.5 and 0.5 of a step, Gaussian smearing of 0.02 eV and a dipole correction. Each gas is one molecule in a box, at the same cutoff. The PAW datasets are VASP's Ga_d, H_GW, P_h and S_h, whose projectors are applied in real space on slabs. Structures were converged on r²SCAN+rVV10's own forces, to 0.03 eV/Å unless a doubt says otherwise, by our optimiser, in which a learned potential only chooses the next point. Each energy is then a single point from a fresh start, with its total moment held at a whole number. Where a closed shell on a slab had orbitals that polarise easily, or a narrow gap, a start with opposed moments was tried too, and a triplet if that won, if the gap was narrow or, in r²SCAN+rVV10, if one atom had filled and empty levels close together. A molecule with a small gap was tried at other total moments. Other methods began from r²SCAN+rVV10's moments, and on a slab kept an open shell's total. The lowest state is given, and that search can miss a lower one. The values in HSE06-D3(BJ), rev-vdW-DF2 and RPBE are such single points on r²SCAN+rVV10's structures, and not those methods' own minima or saddles. RPBE has no dispersion term, so can put a state that dispersion binds, as it does a large adsorbed molecule, far too high. Short launches in RPBE start each run, seed its spins, and print the charges of r²SCAN+rVV10's orbitals, which they then hold still. Their energies and forces, of which VASP can warn, aren't used.", "search": "Paths were searched with the potential PET-MAD (PET-MAD-S 1.6, learned from r²SCAN without spin), with D3(BJ) added. From 2 choices of reacting atoms it relaxed 97 poses with the bonds half made, tried to climb from 16 of them to saddles, and drove the bonds from 10 other starts, and found 9 paths, repeats included. The choices were of these sorts: SH goes to the Ga atom and H to the P atom; SH goes to the P atom and H to the Ga atom. 2 of the lowest paths were then tried in DFT. The record gives one that runs downhill from the gas if there is one, and otherwise the lowest, preferring those without side reactions. Each saddle has a negative curvature in DFT, and was followed down on both sides. A lower path, or another reaction altogether, may exist. Any barrier between the gas and the path's start wasn't searched for in DFT.", "zero_point_terms": "They are harmonic, from the vibrations of 9 atoms at and around the reacting bonds, with all the others held. Each is for r²SCAN+rVV10's own states, and needn't suit a method whose value is between others. DFT's are from central differences of 0.03 Å, which soften the turning of an X–H, so that a free H₂'s or HF's reads up to about 200i cm⁻¹. "}, "known_errors": ["This sort of step missed our check against measurements. Against 3 measured activation energies of hydrides' and HCl's sticking on Si(001) and Ge(001), with zero-point terms added and the lowest of our mechanisms for each, r²SCAN+rVV10 was off by 0.33 eV on average (98% of their mean size), and too low in each. On the same structures the error was 0.26 eV (77%) in HSE06-D3(BJ), 0.21 eV (62%) in rev-vdW-DF2, 0.19 eV (57%) in RPBE. An apparent activation energy of sticking is only a rough measure of the saddle's energy from the gas. These checks, and any counts of repeated searches, are from calculations in our DFT code, another code. On our DFT code's structures for 81 cases, VASP's barriers and energies differed from that code's by a mean 0.016 eV in r²SCAN+rVV10 (1.4% of their mean size), by 0.009 eV or less in HSE06-D3(BJ) and RPBE (under 1%), and by 0.031 eV in rev-vdW-DF2 (3%). In the 38 quickest of 64 cases that were repeated whole, r²SCAN+rVV10's values differed by a median 0.013 eV (1%). But three of those searches ended with another path or site, and had values up to fourfold, or 1.5 eV, apart.", "In 94 random steps of this kind, a second search with two to four times the tries found a path more than 0.1 eV lower, or one with no barrier, in 6, where barriers averaged 1.0 eV. Six slower ones hadn't ended, and neither search can find a mechanism that wasn't among its routes.", "In our DFT code, a finer k-mesh moved barriers and reaction energies by under 0.01 eV on average (under 1%), and by 0.17 eV at most.", "Energies are electronic ones, extrapolated to no smearing, with no zero-point, thermal or entropy terms and no spin–orbit coupling. They hold for this slab and coverage, and the slab's size wasn't varied for this case."], "reacting_bonds": {"site_and_mechanism": "SH goes to the Ga atom and H to the P atom", "bonds_to_form": ["S73–Ga5", "H74–P2"], "bonds_to_break": ["S73–H74"]}, "outcome": "One saddle was found on the path.", "values": [{"quantity": "barrier", "definition": "The energy of the saddle less that of the adsorbed complex. The path itself starts 0.09 eV above the latter, and no barrier between those two was calculated.", "eV": {"r²SCAN+rVV10": 0.87, "HSE06-D3(BJ)": 0.94, "rev-vdW-DF2": 0.85, "RPBE": 0.81}, "agreement": "The slab's 3 methods with dispersion span 0.09 eV, or 10% of r²SCAN+rVV10's value.", "zero_point_term_to_add_eV": {"r²SCAN+rVV10": -0.08}}, {"quantity": "saddle's energy from the gas", "definition": "The energy of the saddle less that of the reactants apart. It's negative where the saddle lies below the gas's level.", "eV": {"r²SCAN+rVV10": -0.09, "HSE06-D3(BJ)": -0.11, "rev-vdW-DF2": -0.03, "RPBE": 0.49}, "agreement": "The slab's 3 methods with dispersion agree on the sign, and span 0.08 eV. RPBE, without dispersion, has the opposite sign to r²SCAN+rVV10.", "zero_point_term_to_add_eV": {"r²SCAN+rVV10": -0.02}}, {"quantity": "reverse barrier", "definition": "The energy of the saddle less that of the path's end.", "eV": {"r²SCAN+rVV10": 1.15, "HSE06-D3(BJ)": 1.24, "rev-vdW-DF2": 1.09, "RPBE": 1.1}, "agreement": "The slab's 3 methods with dispersion span 0.15 eV, or 13% of r²SCAN+rVV10's value.", "zero_point_term_to_add_eV": {"r²SCAN+rVV10": -0.08}}, {"quantity": "adsorption energy", "definition": "The energy of the adsorbed complex less that of the reactants apart. It's negative where the gas binds, before it reacts. Only places near the reacting sites were searched.", "eV": {"r²SCAN+rVV10": -0.96, "HSE06-D3(BJ)": -1.05, "rev-vdW-DF2": -0.88, "RPBE": -0.33}, "agreement": "The slab's 3 methods with dispersion agree on the sign, and span 0.17 eV, or 18% of r²SCAN+rVV10's value. RPBE, without dispersion, has the same sign as r²SCAN+rVV10.", "zero_point_term_to_add_eV": {"r²SCAN+rVV10": 0.06}}, {"quantity": "reaction energy", "definition": "The energy of the path's end less that of the reactants apart. It's negative where the step releases energy. The product is the minimum in which this path ends, and may not be the lowest.", "eV": {"r²SCAN+rVV10": -1.25, "HSE06-D3(BJ)": -1.34, "rev-vdW-DF2": -1.13, "RPBE": -0.61}, "agreement": "The slab's 3 methods with dispersion agree on the sign, and span 0.21 eV, or 17% of r²SCAN+rVV10's value. RPBE, without dispersion, has the same sign as r²SCAN+rVV10.", "zero_point_term_to_add_eV": {"r²SCAN+rVV10": 0.06}}], "rate_constants": {"about": "log₁₀ of rates in s⁻¹ over one saddle at one site, by harmonic transition-state theory. Each takes its method's energies, and r²SCAN+rVV10's quantum vibrations of the atoms that the zero-point terms cover, with those under 50 cm⁻¹ raised to that. The spread is that of the methods with dispersion. It isn't the whole error, since tunnelling, other paths, anharmonic motion and the other atoms' entropy are left out. None is given where a barrier is too low for the theory, or from a molecule that the method binds by under 3kT. They haven't been checked against measurements, and aren't rates of growth or etching.", "tables": [{"of": "From the gas over the saddle. It's for a free site and an ideal gas at 1 Torr, and holds while adsorbed molecules mostly desorb again. None is given where they would mostly fill the site.", "rates": [{"celsius": 400, "log10_per_second": {"r²SCAN+rVV10": 2.9, "HSE06-D3(BJ)": 3.0, "rev-vdW-DF2": 2.5, "RPBE": -1.4}, "spread_in_decades": 0.5}, {"celsius": 550, "log10_per_second": {"r²SCAN+rVV10": 2.9, "HSE06-D3(BJ)": 3.0, "rev-vdW-DF2": 2.5, "RPBE": -0.7}, "spread_in_decades": 0.5}, {"celsius": 700, "log10_per_second": {"r²SCAN+rVV10": 2.9, "HSE06-D3(BJ)": 2.9, "rev-vdW-DF2": 2.5, "RPBE": -0.2}, "spread_in_decades": 0.4}]}, {"of": "From the adsorbed complex over the saddle. The molecule can desorb instead, so this doesn't rank gases by how readily they react.", "rates": [{"celsius": 400, "log10_per_second": {"r²SCAN+rVV10": 6.9, "HSE06-D3(BJ)": 6.4, "rev-vdW-DF2": 7.1, "RPBE": 7.3}, "spread_in_decades": 0.7}, {"celsius": 550, "log10_per_second": {"r²SCAN+rVV10": 8.0, "HSE06-D3(BJ)": 7.6, "rev-vdW-DF2": 8.2, "RPBE": 8.4}, "spread_in_decades": 0.6}, {"celsius": 700, "log10_per_second": {"r²SCAN+rVV10": 8.8, "HSE06-D3(BJ)": 8.5, "rev-vdW-DF2": 8.9, "RPBE": 9.1}, "spread_in_decades": 0.4}]}, {"of": "Backwards from the path's end over the saddle.", "rates": [{"celsius": 400, "log10_per_second": {"r²SCAN+rVV10": 4.4, "HSE06-D3(BJ)": 3.8, "rev-vdW-DF2": 4.9, "RPBE": 4.8}, "spread_in_decades": 1.1}, {"celsius": 550, "log10_per_second": {"r²SCAN+rVV10": 5.9, "HSE06-D3(BJ)": 5.4, "rev-vdW-DF2": 6.3, "RPBE": 6.2}, "spread_in_decades": 0.9}, {"celsius": 700, "log10_per_second": {"r²SCAN+rVV10": 7.0, "HSE06-D3(BJ)": 6.5, "rev-vdW-DF2": 7.3, "RPBE": 7.2}, "spread_in_decades": 0.8}]}]}, "notes": ["HSE06-D3(BJ)'s exact exchange is on VASP's coarser grid (PRECFOCK = Fast). "], "states": {"about": "All of these are r²SCAN+rVV10's, unless a key names another method. An atom's number is its place in the cell, and a bonded neighbour is any atom within about 1.3 times the sum of the covalent radii, which at a saddle can be a mere contact. Energies count from the surface before the step, with any arriving gas far away. An imaginary wavenumber is from DFT's curvature along a direction that the optimiser's model gave, so its size is roughly a lower limit. Stiff vibrations are the harmonic ones above 1300 cm⁻¹, of the atoms around the reacting bonds alone. A slab's gap and edges are those of the whole thin slab at its k-points, surface states and underside included, so they aren't the material's own. Those points omit Γ, so they can overstate even the slab's gap, and serve only to compare states. Where a molecule has no bound empty level, its LUMO is a state of its box. The dipole is the whole cell's, and is positive where its positive end is on top. Bader's charges are from VASP's smooth valence density, in basins that critic2 found, and in tests lay up to 0.23 e from those of our DFT code (about 6% of Si's, and 10% of H's). ", "in_order": [{"state": "the surface before the step", "is": "a minimum", "bonded_neighbours_Å": {"P2": "Ga5 2.31, Ga4 2.31, Ga14 2.37", "Ga5": "P2 2.31, P3 2.31, P17 2.32"}, "bader_charges_e": {"P2": -0.77, "Ga5": 0.8}, "gap_eV": {"r²SCAN+rVV10": 1.87, "HSE06-D3(BJ)": 2.34}, "band_edges_from_the_vacuum_eV": {"r²SCAN+rVV10": {"highest_filled": -5.79, "lowest_empty": -3.92}, "HSE06-D3(BJ)": {"highest_filled": -6.03, "lowest_empty": -3.69}}, "dipole_e_Å": -0.24}, {"state": "the arriving gas", "is": "a molecule of H₂S", "lengths_Å": {"S73–H74": 1.34}, "stiff_vibrations_per_cm": [2695, 2709], "bonded_neighbours_Å": {"S73": "H74 1.34, H75 1.34", "H74": "S73 1.34"}, "bader_charges_e": {"S73": 0.09, "H74": -0.05}, "homo_lumo_gap_eV": {"r²SCAN+rVV10": 6.15, "HSE06-D3(BJ)": 6.45}}, {"state": "the adsorbed complex", "is": "a minimum off the path, the lowest that was found with the gas whole, which may lie at another site", "energy_eV": -0.96, "lengths_Å": {"S73–H74": 1.38, "S73–Ga11": 2.48, "H74–P2": 2.41}, "stiff_vibrations_per_cm": [2207, 2271], "bonded_neighbours_Å": {"P2": "Ga5 2.31, Ga4 2.32, Ga14 2.39", "Ga11": "P8 2.35, P9 2.35, P23 2.35, S73 2.48", "S73": "H75 1.38, H74 1.38, Ga11 2.48", "H74": "S73 1.38"}, "bader_charges_e": {"P2": -0.82, "Ga11": 0.88, "S73": -0.08, "H74": 0.08, "sum over the atoms from the gas": 0.05}, "gap_eV": {"r²SCAN+rVV10": 1.91, "HSE06-D3(BJ)": 2.38}, "dipole_e_Å": -0.09, "other_bonds_since_the_reactants": "Ga11–S73 formed"}, {"state": "the path's start", "is": "a minimum", "energy_eV": -0.87, "lengths_Å": {"S73–Ga5": 2.53, "H74–P2": 3.18, "S73–H74": 1.35}}, {"state": "the saddle", "is": "a saddle", "energy_eV": -0.09, "lengths_Å": {"S73–Ga5": 2.38, "H74–P2": 1.65, "S73–H74": 1.8}, "angles_deg": {"H74–S73–Ga5": 68, "S73–H74–P2": 133}, "imaginary_wavenumber_per_cm": 890, "stiff_vibrations_per_cm": [2600], "bonded_neighbours_Å": {"P2": "H74 1.65, Ga4 2.31, Ga14 2.36, Ga5 2.37", "Ga5": "P17 2.32, P3 2.34, P2 2.37, S73 2.38", "S73": "H75 1.35, Ga5 2.38", "H74": "P2 1.65"}, "bader_charges_e": {"P2": -0.73, "Ga5": 0.92, "S73": -0.27, "H74": 0.11, "sum over the atoms from the gas": -0.2}, "gap_eV": {"r²SCAN+rVV10": 1.93, "HSE06-D3(BJ)": 2.4}, "dipole_e_Å": -0.25}, {"state": "the path's end", "is": "a minimum", "energy_eV": -1.25, "lengths_Å": {"S73–Ga5": 2.23, "H74–P2": 1.42, "S73–H74": 3.98}, "stiff_vibrations_per_cm": [2402, 2571], "bonded_neighbours_Å": {"P2": "H74 1.42, Ga4 2.33, Ga14 2.37, Ga5 2.44", "Ga5": "S73 2.23, P3 2.34, P17 2.37, P2 2.44", "S73": "H75 1.35, Ga5 2.23", "H74": "P2 1.42"}, "bader_charges_e": {"P2": -0.14, "Ga5": 0.98, "S73": -0.41, "H74": -0.42, "sum over the atoms from the gas": -0.88}, "gap_eV": {"r²SCAN+rVV10": 1.85, "HSE06-D3(BJ)": 2.37}, "dipole_e_Å": -0.39}]}, "structures": {"about": "Positions in Å of the reacting groups and the atoms that hold them, with the vacuum along +z. The slab is periodic in its plane, so two bonded atoms may be printed a cell apart. The minima and saddles are r²SCAN+rVV10's.", "the path's start": "P2 3.85 1.15 15.15; P3 7.68 1.15 15.17; Ga4 1.93 2.26 14.56; Ga5 5.77 2.44 14.76; Ga14 3.84 -0.04 13.12; P17 5.77 4.01 13.03; S73 5.74 3.94 16.80; H74 4.73 3.26 17.37; H75 4.89 4.91 16.29", "the saddle": "P2 3.86 1.29 14.95; P3 7.69 1.13 15.15; Ga4 1.84 2.33 14.51; Ga5 5.86 2.55 14.80; Ga14 3.83 -0.15 13.07; P17 5.79 4.06 13.03; S73 5.34 3.15 17.04; H74 4.32 1.78 16.46; H75 4.38 4.03 16.70", "the path's end": "P2 3.87 1.37 14.84; P3 7.70 1.09 15.18; Ga4 1.77 2.34 14.53; Ga5 5.95 2.64 15.04; Ga14 3.85 -0.11 12.99; P17 5.78 3.99 13.09; S73 5.83 3.71 16.99; H74 3.71 0.51 15.95; H75 4.94 4.64 16.57"}, "run_times": ["relaxations with the learned potential PET-MAD and D3(BJ) (72 atoms): 32 s on 8 vCPUs (AMD EPYC).", "search for the step's paths with the learned potential PET-MAD and D3(BJ) (75 atoms): 948 s on 16 vCPUs (AMD EPYC).", "r²SCAN+rVV10 relaxation in VASP, with the learned potential PET-MAD choosing the steps, 4 runs (72 to 75 atoms): 681 to 983 s each on 32 vCPUs (AMD EPYC).", "r²SCAN+rVV10 single point in VASP, after a rough start in RPBE, 7 runs (72 to 75 atoms): 401 to 928 s each on 32 vCPUs (AMD EPYC, Intel Xeon).", "r²SCAN+rVV10 relaxation of a molecule in VASP, with the learned potential PET-MAD choosing the steps (3 atoms): 89 s on 8 vCPUs (Intel Xeon).", "r²SCAN+rVV10 single point of a molecule in VASP, after a rough start in RPBE (3 atoms): 83 s on 8 vCPUs (Intel Xeon).", "r²SCAN+rVV10 search for saddles and their ends in VASP, with the learned potential PET-MAD choosing the steps (75 atoms): 5,316 s on 32 vCPUs (AMD EPYC).", "rev-vdW-DF2 single point of a molecule in VASP, after a rough start in RPBE (3 atoms): 31 s on 8 vCPUs (AMD EPYC).", "RPBE single point of a molecule in VASP, after a rough start in RPBE (3 atoms): 19 s on 8 vCPUs (AMD EPYC).", "HSE06-D3(BJ) single point of a molecule in VASP, after a rough start in RPBE (3 atoms): 25 s on 8 vCPUs (AMD EPYC).", "rev-vdW-DF2 single point in VASP, after a rough start in RPBE, 4 runs (72 to 75 atoms): 256 to 317 s each on 32 vCPUs (AMD EPYC, Intel Xeon).", "RPBE single point in VASP, after a rough start in RPBE, 4 runs (72 to 75 atoms): 201 to 341 s each on 32 vCPUs (AMD EPYC).", "HSE06-D3(BJ) single point in VASP, after a rough start in RPBE, 4 runs (72 to 75 atoms): 1,484 to 2,090 s each on 32 vCPUs (AMD EPYC, Intel Xeon).", "r²SCAN+rVV10 force constants by finite differences in VASP, 4 runs (72 to 75 atoms): 7,369 to 11,404 s each on 32 vCPUs (AMD EPYC, Intel Xeon).", "r²SCAN+rVV10 force constants by finite differences in VASP (3 atoms): 328 s on 8 vCPUs (AMD EPYC)."]}